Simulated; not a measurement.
{"formula": "MgFeF4", "space_group": "C2/c", "property": "band gap", "method": {"name": "HSE06, without phonons or spin–orbit coupling", "program": "dft", "known_error": "In our tests on 44 magnetic insulators of 3d metals, HSE06 missed the measured gap, mostly an edge of absorption, by 0.7 eV on average, and was usually too wide."}, "notes": ["Whether the gap is direct is judged in the zone of the magnetic cell, which is twice as large as the crystal's primitive cell and folds its bands.", "Excitations within a partly filled d shell can absorb light far below this gap.", "The remaining notes are on the crystal's structure and ground state.", "r²SCAN+U can choose the wrong magnetic order, or give one to a crystal that really has none."], "caution": "The crystal's structure or ground state is in some doubt; see the notes after the results.", "values": {"band_gap_eV": 4.01, "gap_type": "indirect", "least_direct_gap_eV": 4.05, "sizes_of_the_largest_moments_within_atomic_spheres_μB": {"Fe": 3.48}}, "structure": {"cell": {"a": 6.861, "b": 10.843, "c": 4.915, "beta": 132.74}, "sites": [["Mg", "4e", 0, 0.0867, 0.25], ["Fe", "4e", 0, 0.654, 0.25], ["F", "8f", 0.1842, 0.2032, 0.1834], ["F", "8f", 0.2337, 0.0432, 0.7853]], "relaxed_in": "r²SCAN+U (U = 2.5 eV on Fe)", "starting_structure": "a calculated one from the Alexandria database"}, "ground_state": {"method": "r²SCAN+U", "program": "dft", "energy_above_hull_meV_per_atom": 53, "band_gap_eV": 3.28, "magnetic_order": "antiferromagnetic", "kind_of_order_is_decided_in_this_method": false}, "notes_on_the_results": {"notes": ["The remaining notes are on the crystal's structure and ground state.", "The magnetic order is undecided, since the lowest states are too close to rank with confidence."]}, "run_times": {"this_property": ["HSE06 single point with band energies (24 atoms, 18 k-points, bands at 6 k-points, spin-polarised): 37 s on 16 vCPUs (AMD EPYC)."]}}